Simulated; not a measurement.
{"material": "amorphous Fe₆₄Co₁₈B₁₀Ta₈", "nominal_atomic_percent": {"B": 10.0, "Co": 18.0, "Fe": 64.0, "Ta": 8.0}, "how_its_cells_were_made": "The learned potential PET-OMat-S 1.0 cooled 4 melts of about 100 atoms (starting temperature 3900 to 4400 K) at 110 to 120 K/ps, with its pressure corrected to DFT's, to 45% of their starting temperature, and then to 300 K in a few ps. VASP, in r²SCAN at one k-point, with collinear spin from a ferromagnetic start, then relaxed each glass's atoms and volume at 0 K. So fast a quench leaves more disorder than a real glass has, and the composition may really crystallise or unmix.", "cell": "Number 2 of 4. One cell's values scatter about the glass's.", "atoms_in_the_cell": {"B": 10, "Co": 18, "Fe": 64, "Ta": 8}, "structure": {"method": "A learned potential's quench, relaxed in r²SCAN by VASP.", "cubic_cell_side_angstrom": 10.508, "positions_angstrom": {"B": [[4.13, 3.74, 8.94], [10.23, 6.87, 8.53], [4.45, 5.13, 4.06], [5.55, 7.33, 5.99], [2.13, 6.55, 8.92], [9.66, 6.79, 10.27], [8.36, 9.92, 7.77], [10.1, 0.3, 1.5], [3.18, 4.08, 3.48], [6.55, 6.37, 7.11]], "Co": [[1.43, 8.13, 3.17], [2.52, 4.8, 1.37], [4.68, 3.06, 4.53], [4.46, 2.91, 0.34], [5.88, 10.13, 2.65], [6.54, 1.15, 4.64], [4.12, 0.69, 3.67], [0.79, 8.11, 9.63], [9.06, 3.84, 2.51], [10.38, 3.4, 9.25], [9.61, 7.3, 6.56], [9.48, 3.02, 7.11], [6.58, 0.16, 7.04], [8.7, 0.97, 6.44], [5.9, 4.75, 8.02], [0.73, 5.53, 9.95], [7.96, 4.86, 6.53], [7.08, 3.03, 0.93]], "Fe": [[0.79, 8.97, 5.32], [3.93, 6.33, 7.54], [1.98, 7.07, 0.95], [2.41, 2.2, 4.57], [3.26, 1.68, 8.69], [8.0, 3.7, 8.9], [2.81, 4.75, 5.51], [8.87, 8.37, 9.09], [1.79, 7.74, 7.22], [0.35, 1.3, 8.33], [3.62, 5.49, 9.89], [1.96, 10.19, 9.25], [10.0, 10.23, 9.97], [0.34, 0.94, 5.43], [1.46, 9.47, 1.06], [8.95, 2.57, 4.73], [1.1, 1.36, 0.53], [3.63, 8.73, 2.45], [5.48, 5.27, 5.74], [10.0, 9.95, 3.36], [4.68, 6.67, 1.06], [2.21, 3.25, 10.02], [9.2, 2.05, 0.46], [2.64, 2.52, 2.11], [4.32, 8.82, 7.05], [6.33, 0.8, 0.51], [5.49, 2.12, 2.45], [6.91, 9.69, 9.31], [8.31, 1.29, 8.8], [8.52, 9.41, 5.49], [2.19, 10.41, 6.95], [1.09, 6.36, 5.07], [1.82, 0.21, 3.06], [1.15, 4.25, 3.39], [8.85, 4.9, 0.36], [8.16, 9.87, 0.99], [5.86, 7.23, 9.08], [7.58, 6.97, 5.2], [5.51, 8.97, 0.72], [2.23, 4.62, 7.95], [0.16, 1.96, 2.92], [0.55, 3.62, 5.48], [7.07, 8.34, 7.21], [9.77, 7.64, 4.07], [7.75, 8.81, 3.15], [2.88, 6.25, 3.14], [4.27, 3.45, 6.91], [8.11, 6.13, 8.64], [9.88, 8.24, 1.4], [10.47, 5.21, 7.3], [4.75, 4.45, 2.12], [0.16, 6.04, 2.21], [1.9, 2.45, 6.96], [10.41, 9.52, 7.5], [9.45, 5.19, 4.66], [3.57, 7.25, 5.21], [6.87, 5.16, 1.78], [4.69, 10.31, 8.89], [0.43, 3.7, 1.1], [8.33, 6.37, 2.89], [6.02, 4.86, 10.2], [6.78, 2.74, 6.46], [3.07, 9.57, 4.87], [5.79, 9.26, 5.02]], "Ta": [[7.45, 7.31, 0.61], [6.93, 4.14, 4.03], [3.48, 8.26, 9.73], [3.7, 0.47, 0.79], [5.69, 7.01, 3.4], [8.05, 1.26, 2.7], [5.84, 2.11, 8.85], [4.42, 1.0, 6.25]]}}, "density": {"method": "The volume that VASP's r²SCAN gave after the learned potential's quench.", "known_error": "Against 31 measured amorphous metals it was 3% high on average, and its root-mean-square error in a change was 9%.", "g_per_cm3": 8.86}}